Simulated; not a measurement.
{"material": "amorphous Si₄₆Sn₁₅Te₃₉", "family": "selector and phase-change alloys", "design": {"base": "Si", "second": "Te", "second_percent": 39, "third": "Sn", "third_percent": 15, "fourth": null, "fourth_percent": 0}, "nominal_atomic_percent": {"Si": 46.0, "Sn": 15.0, "Te": 39.0}, "method": "One cell of this glass, which learned potentials quenched from the melt and DFT then relaxed. One cell's values scatter about the glass's. The melts were cooled under a load, which was chosen to bring six trial glasses near their measured densities. So fast a quench leaves more disorder than a real glass has, and the composition may really crystallise or unmix. VASP then calculated the cells in r²SCAN+rVV10 at one k-point, without spin. A cell counts as relaxed if no force is over 0.15 eV/Å. A learned potential proposes how the ions follow a strain or a field, and directions in which it slides are pinned. That can leave one cell's modulus a fifth too high. The moduli are Voigt's averages, an upper bound. Neighbours are counted within 0.4 Å of the sum of their covalent radii but not across four-membered rings, and their means are over the atoms. The mean bond length averages each kind of bond's median. The formation energy is from the elements' crystals and molecules, whose runs had their own cutoff and k-meshes, with no correction. The electrons' responses are plain r²SCAN's. The spectrum is of independent electrons on a finer mesh, with the empty bands raised by HSE06's shift. Tauc's line is fitted where α is 100,000 to 400,000 per cm. The index is at 1550 nm, from that spectrum alone. The index leaves out the defects' absorption, below the Tauc gap or under 0.25 eV in r²SCAN. A nearly gapless cell's index can be a fifth from the others'.", "check_against_measurements": {"summary": "Against measurements on chalcogenide films and glasses, this method's mean error, and its root-mean-square error in a change, were: density 3% low and 4% (32 cases, and 1 with no value); Young's modulus 14% low and 20% (32 cases); index 7% high and 11% (18 cases); dielectric constant κ 4% high and 24% (8 cases, and 2 with no value); Tauc gap 22% low and 29% (27 cases). Over amorphous materials of all sorts, they were 1% high and 2% for 50 bond lengths, and 1% high and 13% for 53 coordination numbers. Between like materials the Tauc gap did no better than predicting no change. There were too few cases to judge dielectric constant κ. No formation energy or thermal conductivity was compared.", "properties": {"density": {"bar": "met", "least_change_taken_as_resolved": "10%"}, "Young's modulus": {"bar": "missed, with an error in a change of 20%, against a bar of 13% and 44% for predicting no change", "least_change_taken_as_resolved": "22%"}, "refractive index": {"bar": "missed, with an error in a change of 11%, against a bar of 3.5% and 22% for predicting no change", "least_change_taken_as_resolved": "13%"}, "mean bond length": {"bar": "missed, with an error in a change of 2.7% among films, against a bar of 2% and 22% for predicting no change", "least_change_taken_as_resolved": "4%"}, "mean coordination number": {"bar": "missed, with an error in a change of 13% (15% among films), against a bar of 10% and 69% for predicting no change", "least_change_taken_as_resolved": "17%"}}, "failed": {"Tauc gap, between like materials": "an error in a change of 29%, against a bar of 9% and 24% for predicting no change"}}, "atoms_in_the_cell": {"Si": 46, "Sn": 15, "Te": 39}, "density_g_per_cm3": 4.639, "youngs_modulus_gpa": 35.11, "mean_coordination": 3.18, "mean_bond_length_angstrom": 2.605, "formation_energy_ev_per_atom": 0.033, "bulk_modulus_gpa": 26.868, "shear_modulus_gpa": 13.691, "failures": [], "structure_from_the_learned_potential": {"cubic_cell_side_angstrom": 14.19, "positions_angstrom": {"Si": [[10.432, 5.086, 8.193], [10.838, 9.631, 9.503], [9.603, 7.587, 0.545], [4.551, 0.244, 13.447], [1.882, 12.469, 10.66], [3.269, 10.955, 11.736], [0.213, 11.052, 7.299], [12.082, 2.622, 12.919], [13.503, 12.979, 6.415], [2.288, 10.683, 6.322], [0.295, 9.064, 12.874], [6.911, 5.511, 12.537], [6.158, 10.55, 7.021], [8.59, 9.009, 4.264], [0.134, 11.248, 9.655], [12.619, 8.153, 9.473], [10.73, 4.539, 13.054], [6.126, 8.634, 10.405], [9.472, 8.952, 7.724], [4.976, 12.358, 12.459], [10.239, 5.336, 0.978], [7.446, 9.299, 12.238], [6.354, 9.578, 4.893], [11.717, 6.396, 11.992], [5.715, 6.317, 10.687], [8.65, 4.194, 9.418], [4.022, 9.578, 9.982], [9.238, 6.723, 6.914], [11.959, 11.732, 9.654], [2.874, 0.682, 8.081], [7.054, 2.487, 0.32], [3.529, 12.82, 8.986], [12.104, 5.926, 9.691], [6.504, 5.066, 8.871], [1.102, 0.32, 6.568], [6.923, 6.817, 7.344], [4.006, 10.784, 7.923], [0.298, 9.063, 10.542], [8.774, 4.254, 11.765], [7.469, 7.446, 13.765], [5.885, 2.791, 8.821], [7.189, 8.937, 8.338], [2.316, 8.015, 9.854], [9.686, 9.748, 11.567], [4.39, 2.215, 7.125], [11.016, 8.464, 13.028]], "Sn": [[0.68, 2.727, 1.532], [0.716, 4.887, 6.36], [5.134, 1.768, 11.252], [0.57, 0.269, 11.913], [12.23, 1.541, 3.438], [8.449, 2.759, 5.577], [9.438, 13.56, 0.032], [13.468, 8.654, 7.121], [14.085, 6.908, 1.933], [6.367, 5.408, 3.463], [12.907, 9.392, 3.442], [6.797, 13.475, 4.39], [3.376, 6.628, 0.172], [13.282, 2.007, 8.555], [1.567, 12.121, 2.785]], "Te": [[5.466, 1.892, 4.868], [2.861, 13.047, 5.27], [5.367, 11.113, 3.226], [3.522, 4.543, 7.078], [6.807, 11.257, 13.747], [5.8, 13.197, 10.182], [12.068, 0.685, 0.414], [0.09, 4.697, 9.346], [5.888, 7.703, 1.579], [13.008, 12.781, 3.927], [6.011, 0.451, 1.369], [12.253, 4.717, 2.4], [7.267, 12.776, 7.087], [5.2, 7.328, 5.456], [9.587, 0.41, 4.36], [5.147, 4.043, 13.777], [2.502, 9.799, 13.897], [8.242, 1.578, 12.47], [9.111, 6.49, 4.32], [2.222, 0.269, 0.165], [9.153, 6.863, 10.798], [1.808, 9.441, 4.09], [1.957, 7.704, 7.366], [11.396, 13.398, 7.763], [3.207, 5.933, 11.043], [8.685, 3.522, 1.982], [12.63, 10.186, 14.108], [9.534, 9.686, 2.007], [11.502, 3.4, 6.632], [0.116, 6.549, 13.166], [2.366, 2.01, 10.205], [11.368, 1.689, 10.703], [0.868, 2.182, 4.944], [0.281, 3.345, 12.908], [12.553, 7.029, 5.137], [8.215, 1.795, 8.453], [10.115, 10.394, 5.712], [10.184, 12.328, 11.544], [2.135, 5.203, 2.597]]}}, "structure_relaxed_by_dft": {"cubic_cell_side_angstrom": 14.229, "positions_angstrom": {"Si": [[10.432, 5.119, 8.231], [10.86, 9.644, 9.499], [9.642, 7.535, 0.525], [4.271, 0.427, 13.634], [1.814, 12.556, 10.618], [3.229, 11.106, 11.736], [0.226, 11.076, 7.255], [12.211, 2.657, 12.934], [13.518, 13.011, 6.39], [2.345, 10.795, 6.309], [0.296, 9.05, 12.875], [6.879, 5.479, 12.639], [6.16, 10.581, 7.029], [8.578, 9.002, 4.234], [0.116, 11.275, 9.612], [12.665, 8.18, 9.449], [10.719, 4.5, 13.044], [6.115, 8.659, 10.439], [9.443, 8.984, 7.744], [4.824, 12.575, 12.596], [10.277, 5.25, 0.978], [7.476, 9.359, 12.245], [6.33, 9.559, 4.907], [11.55, 6.382, 11.918], [5.723, 6.313, 10.737], [8.644, 4.23, 9.492], [4.028, 9.676, 10.043], [9.224, 6.734, 6.946], [11.958, 11.75, 9.652], [2.878, 0.735, 8.041], [7.098, 2.551, 0.245], [3.518, 12.938, 9.0], [12.153, 5.951, 9.671], [6.467, 5.028, 8.892], [1.101, 0.321, 6.537], [6.911, 6.793, 7.376], [4.021, 10.865, 7.97], [0.279, 9.111, 10.557], [8.709, 4.096, 11.851], [7.523, 7.465, 13.756], [5.906, 2.733, 8.765], [7.167, 8.947, 8.357], [2.325, 8.074, 9.955], [9.73, 9.825, 11.579], [4.452, 2.225, 7.037], [11.01, 8.441, 13.026]], "Sn": [[0.629, 2.559, 1.655], [0.834, 4.998, 6.331], [5.027, 2.078, 11.305], [0.492, 0.204, 12.128], [12.348, 1.598, 3.439], [8.493, 2.759, 5.628], [9.181, 14.002, 0.384], [13.592, 8.657, 7.102], [0.062, 6.801, 1.857], [6.392, 5.396, 3.239], [13.453, 9.313, 3.344], [6.89, 13.52, 4.325], [3.343, 6.701, 0.331], [13.396, 2.078, 8.417], [1.525, 11.968, 2.752]], "Te": [[5.412, 1.946, 4.723], [2.866, 13.097, 5.159], [5.391, 11.103, 3.229], [3.549, 4.548, 7.242], [6.806, 11.403, 13.659], [5.672, 13.469, 10.325], [12.002, 0.726, 0.365], [0.095, 4.711, 9.328], [5.942, 7.841, 1.521], [13.05, 12.82, 3.892], [6.084, 0.443, 1.288], [12.289, 4.764, 2.447], [7.206, 12.84, 7.108], [5.246, 7.219, 5.441], [9.757, 0.412, 4.48], [5.093, 4.257, 14.106], [2.49, 9.873, 13.838], [8.257, 1.505, 12.323], [9.136, 6.478, 4.368], [2.069, 0.037, 0.71], [9.115, 6.881, 10.718], [2.146, 9.237, 4.271], [2.059, 7.732, 7.476], [11.396, 13.415, 7.741], [3.222, 6.047, 11.235], [8.879, 3.332, 2.02], [12.649, 10.122, 14.124], [9.614, 9.638, 1.991], [11.492, 3.484, 6.608], [0.091, 6.542, 13.19], [2.223, 1.94, 10.2], [11.727, 1.509, 10.736], [0.893, 2.252, 4.982], [0.426, 3.293, 13.045], [12.628, 7.102, 5.073], [8.295, 1.794, 8.511], [10.064, 10.404, 5.72], [10.382, 12.336, 11.638], [2.15, 5.029, 2.639]]}}, "run_times": ["melt and quench on a learned NEP in LAMMPS, and an anneal on PET-MAD-S 1.6, 6 runs (100 atoms): 1,338 to 1,369 s each on 4 vCPUs (AMD EPYC).", "r²SCAN+rVV10 relaxation in VASP, 6 runs (100 atoms): 386 to 1,344 s each on 16 vCPUs (AMD EPYC).", "r²SCAN response to a field in VASP, 3 runs (100 atoms): 1,487 to 4,125 s each on 16 vCPUs (AMD EPYC, Intel Xeon).", "r²SCAN+rVV10 force constants in VASP, 2 runs (100 atoms): 463 to 507 s each on 16 vCPUs (AMD EPYC, Intel Xeon).", "r²SCAN+rVV10 elastic constants in VASP, 6 runs (100 atoms): 567 to 1,204 s each on 16 vCPUs (AMD EPYC, Intel Xeon).", "HSE06 levels in VASP, 4 runs (100 atoms): 123 to 205 s each on 16 vCPUs (AMD EPYC, Intel Xeon).", "r²SCAN optical spectrum in VASP, 4 runs (100 atoms): 547 to 839 s each on 16 vCPUs (AMD EPYC).", "r²SCAN response to a field in VASP, with no result: 84 s on 16 vCPUs (AMD EPYC)."]}